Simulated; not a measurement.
{"formula": "SrLa3NiCoO8", "space_group": "Pm", "property": "dielectric response", "method": {"name": "r²SCAN+U (U = 2.4 eV on Ni and 2.3 eV on Co) finite displacements for the vibrations and the Born charges, by forces and Berry phases, and HSE06 perturbation theory for the electronic permittivity, at 0 K, in its magnetic order", "program": "dft", "known_error": "In our tests of this method on magnetic insulators in which HSE06 gave a value, most of them with a U, the electronic permittivity was typically 5% from the measured one (12 crystals, whose mean errors reached 10%), and the static one typically 7% (15, many measured at room temperature, whose mean errors reached 21%)."}, "notes": ["Perturbation theory here doesn't take r²SCAN with spin, so the electronic permittivity is HSE06's, on the same structure.", "The indices and the reflectance, at normal incidence, hold well below the gap and above the vibrations, and the polarisability is by Clausius and Mossotti's relation. A single permittivity is a mean over directions, and the single index and the reflectance follow from the mean electronic permittivity. The principal indices are listed lowest first, and the birefringence is their spread.", "Tensors have x along a and y in the plane of a and b, and a Born tensor is that of the atom at its site's listed position, with a row for each direction of the field. An element's sites are numbered in the structure's order.", "The listed frequencies are harmonic, at Γ and transverse, with each degenerate set given once, and a negative one is imaginary. Stability away from Γ wasn't calculated.", "The remaining notes are on the crystal's structure and ground state.", "In our tests on oxides, the gap in r²SCAN with a U missed measured ones by 0.5 eV on average, and was about as often too wide as too narrow.", "r²SCAN+U can choose the wrong magnetic order, or give one to a crystal that really has none.", "With a U, an order of the d orbitals can distort a crystal far more than it really does."], "caution": "Some of these results are doubtful; see the notes after them.", "values": {"static_permittivity": null, "electronic_permittivity": 5.1, "ionic_permittivity": null, "refractive_index": 2.26, "principal_refractive_indices": [2.174, 2.283, 2.317], "birefringence": 0.143, "reflectance_below_the_gap": 0.149, "electronic_polarisability_Å3_per_formula_unit": 25.7, "static_permittivity_tensor": null, "electronic_permittivity_tensor": [[5.37, 0, -0.01], [0, 5.21, 0], [-0.01, 0, 4.73]], "born_charges_e": [{"site": "Sr", "mean": 2.5, "tensor": [[2.19, 0, 0.02], [0, 2.59, 0], [0.02, 0, 2.72]]}, {"site": "La1", "mean": 4.19, "tensor": [[3.7, 0, 0.04], [0, 4.35, 0], [0.05, 0, 4.53]]}, {"site": "La2", "mean": 4.2, "tensor": [[4.24, 0, -0.02], [0, 3.49, 0], [-0.08, 0, 4.88]]}, {"site": "La3", "mean": 4.11, "tensor": [[4.14, 0, -0.06], [0, 3.52, 0], [-0.04, 0, 4.66]]}, {"site": "Ni", "mean": 2.09, "tensor": [[2.13, 0, 0.03], [0, 2.18, 0], [0, 0, 1.97]]}, {"site": "Co", "mean": 2.79, "tensor": [[3.35, 0, -0.08], [0, 2.86, 0], [-0.04, 0, 2.14]]}, {"site": "O1", "mean": -2.64, "tensor": [[-1.94, 0, 0.01], [0, -2.58, 0], [0, 0, -3.38]]}, {"site": "O2", "mean": -2.64, "tensor": [[-2.74, 0, 0], [0, -2.72, 0], [0, 0, -2.45]]}, {"site": "O3", "mean": -2.62, "tensor": [[-2.27, 0, -0.01], [0, -2.27, 0], [0, 0, -3.31]]}, {"site": "O4", "mean": -2.58, "tensor": [[-2.38, 0, 0.05], [0, -1.73, 0], [0.08, 0, -3.63]]}, {"site": "O5", "mean": -2.34, "tensor": [[-2.61, 0.53, 0.04], [0.54, -2.41, 0.24], [0.14, 0.04, -2.02]]}, {"site": "O6", "mean": -2.36, "tensor": [[-2.6, -0.53, -0.02], [-0.53, -2.44, 0.25], [-0.13, 0.13, -2.04]]}], "infrared_active_frequencies_cm-1": [-47, 81, 82, 85, 109, 114, 131, 144, 145, 146, 153, 159, 172, 185, 202, 211, 218, 222, 230, 234, 243, 250, 261, 286, 301, 329, 342, 346, 357, 385, 393, 394, 430, 484, 492, 548, 651, 677, 680], "permittivity_that_each_adds": null, "other_optical_frequencies_cm-1": [], "highest_polar_longitudinal_frequency_cm-1": 732}, "structure": {"cell": {"a": 5.394, "b": 5.398, "c": 6.941, "beta": 112.86}, "sites": [["Sr", "1a", 0, 0, 0], ["La", "1a", 0.2801, 0, 0.5612], ["La", "1b", 0.5093, 0.5, 0.0075], ["La", "1b", 0.7798, 0.5, 0.5658], ["Ni", "1a", 0.6381, 0, 0.2787], ["Co", "1b", 0.1374, 0.5, 0.2766], ["O", "1a", 0.4677, 0, 0.9359], ["O", "1a", 0.8035, 0, 0.6129], ["O", "1b", 0.3229, 0.5, 0.6452], ["O", "1b", 0.9531, 0.5, 0.9286], ["O", "2c", 0.3893, 0.2593, 0.2878], ["O", "2c", 0.8997, 0.2577, 0.2916]], "relaxed_in": "r²SCAN+U (U = 2.4 eV on Ni and 2.3 eV on Co)", "starting_structure": "a calculated one from the Materials Project"}, "ground_state": {"method": "r²SCAN+U", "program": "dft", "energy_above_hull_meV_per_atom": 0, "magnetic_order": "antiferromagnetic"}, "notes_on_the_results": {"notes": ["The static permittivity is too unsure to count as a result. A vibration at Γ is imaginary, at 47i cm⁻¹, so in r²SCAN+U the crystal would distort, unless zero-point motion or heat holds it. The ions' response holds only at a minimum. Moving the atoms along the vibration at 47i cm⁻¹ would lower the space group to P1. From the electrons and the real vibrations alone, the static permittivity would be 32.4 along b, and from 22.0 to 41.2 in the plane of a and c, with a mean of 31.9. That leaves out a polar vibration that came out imaginary or at zero, so a real crystal's value may be far higher for a field along that vibration's dipole.", "The lowest optical vibration's kinetic energy is 72% O and 27% La, and the highest one's 84% O and 13% Co.", "By site, the lowest vibration's kinetic energy is 22% O3, 18% O1 and 12% La3.", "Where the gap without exact exchange is narrow or closed, as it is here, HSE06's electronic permittivity can be far off.", "For comparison, the crystal was relaxed again and calculated wholly in PBEsol, with a U of 3.32 eV on Co and 6.2 eV on Ni. Its volume there is 2.0% smaller. Its gap on the k-mesh is then 1.09 eV. That gives a mean electronic permittivity of 6.19 and no firm static one, with the lowest vibration at 67i cm⁻¹. That relaxation, and any run in PBEsol with phonons or Berry phases, count in this record's times, but not in its values.", "The remaining notes are on the crystal's structure and ground state.", "The crystal's relaxation began in space group Amm2 with 14 atoms in the primitive cell, and didn't keep that symmetry."]}, "run_times": {"this_property": ["r²SCAN+U finite-difference Γ-point phonons with their ground state (28 atoms, 60 k-points, spin-polarised): 19 min on 16 vCPUs (AMD EPYC).", "r²SCAN+U single point with Berry-phase polarisation, 53 runs (28 atoms, 147 k-points, spin-polarised): 46 s to 7.8 min each on 16 vCPUs, summing to 3.3 h.", "HSE06 single point (28 atoms, 24 k-points, spin-polarised): 39 min on 16 vCPUs (Intel Xeon).", "HSE06 DFPT permittivity and Born charges with their ground state (28 atoms, 24 k-points, further k-points of its own for the field's response, spin-polarised): 48 min on 32 vCPUs (Intel Xeon).", "PBEsol+U single point, 2 runs (28 atoms, 32 k-points, spin-polarised): 54 to 86 s each on 4 vCPUs (Intel Xeon).", "PBEsol+U search for the lowest filling of the orbitals (28 atoms, 8 k-points, spin-polarised, light settings): 8.7 min on 4 vCPUs (Intel Xeon).", "PBEsol+U relaxation, 2 runs (28 atoms, spin-polarised): 19 s (100 k-points, 2 steps) and 24 s (32 k-points, 8 steps) on 16 vCPUs (AMD EPYC).", "PBEsol+U single point with band energies, 2 runs (28 atoms, 100 k-points, spin-polarised): 35 s (bands at 15 k-points) and 73 s (bands at 52 k-points) on 16 vCPUs (Intel Xeon).", "PBEsol+U DFPT Γ-point phonons, permittivity and Born charges with their ground state (28 atoms, 60 k-points, 320-point k-mesh for the field's response in a reduced basis, spin-polarised): 2.3 h on 32 vCPUs (Intel Xeon).", "Together these used 171 vCPU-hours."]}}